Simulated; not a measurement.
{"material": "amorphous Si₆₁B₃₉ oxide", "nominal_atomic_percent": {"B": 13.9, "O": 64.35, "Si": 21.75}, "how_its_cells_were_made": "The learned potential PET-MAD-S 1.6 cooled 6 melts of about 101 atoms (starting temperature 4300 to 4500 K) at 120 K/ps, with its pressure corrected to DFT's, to 45% of their starting temperature, and then to 300 K in a few ps. VASP, in r²SCAN+rVV10 without spin, then relaxed each glass's atoms and volume at 0 K. Springs kept the hot anions from pairing. So fast a quench leaves more disorder than a real glass has, and the composition may really crystallise or unmix.", "caution": "Some of these results are doubtful; see the notes after them.", "cell": "Number 6 of 6. One cell's values scatter about the glass's.", "atoms_in_the_cell": {"B": 14, "O": 65, "Si": 22}, "structure": {"method": "A learned potential's quench, last relaxed in r²SCAN+rVV10 by our DFT code.", "cubic_cell_side_angstrom": 11.335, "positions_angstrom": {"B": [[11.31, 9.53, 10.8], [5.59, 5.68, 8.85], [0.51, 3.15, 6.25], [9.54, 8.33, 6.08], [4.3, 10.4, 3.44], [5.33, 3.04, 1.17], [5.84, 0.72, 0.31], [5.95, 7.23, 11.0], [3.18, 10.87, 10.84], [7.49, 3.85, 0.26], [8.62, 1.83, 7.43], [1.39, 8.04, 5.5], [5.13, 6.91, 2.04], [4.91, 0.68, 9.5]], "O": [[0.24, 3.5, 7.47], [3.77, 0.14, 2.84], [5.62, 10.37, 3.7], [9.21, 2.01, 6.19], [9.31, 2.28, 8.51], [10.98, 8.52, 0.36], [5.06, 4.45, 5.62], [9.78, 7.29, 5.33], [2.37, 7.31, 4.88], [3.44, 9.61, 10.34], [6.31, 5.67, 7.69], [5.2, 6.75, 0.69], [10.78, 3.79, 9.96], [8.09, 3.76, 10.36], [7.39, 1.31, 7.61], [3.89, 6.99, 2.64], [3.5, 2.84, 4.32], [4.98, 0.5, 8.16], [8.26, 3.98, 1.37], [2.09, 3.89, 9.23], [0.83, 9.14, 4.94], [7.08, 6.11, 5.21], [4.53, 4.8, 8.99], [10.24, 9.57, 3.28], [5.56, 1.68, 1.22], [0.99, 7.63, 6.74], [8.26, 10.59, 10.94], [4.32, 3.57, 1.9], [2.18, 1.95, 2.12], [9.51, 1.69, 11.04], [0.4, 6.09, 1.41], [2.09, 7.6, 0.11], [2.65, 5.55, 7.26], [3.47, 9.36, 3.73], [5.98, 6.58, 9.8], [3.71, 0.6, 10.19], [6.4, 10.73, 6.15], [1.13, 8.37, 2.48], [6.69, 8.38, 11.12], [10.82, 10.79, 10.91], [2.4, 11.03, 0.63], [3.45, 3.09, 7.09], [5.34, 1.77, 5.89], [8.62, 3.12, 3.83], [0.9, 9.31, 9.83], [2.6, 7.58, 8.84], [6.28, 7.01, 2.8], [7.95, 9.41, 1.91], [5.95, 10.76, 0.75], [9.32, 9.31, 6.77], [2.03, 4.45, 2.74], [0.74, 2.82, 5.1], [10.74, 3.9, 2.38], [0.19, 5.84, 4.03], [9.79, 4.65, 5.62], [6.14, 3.83, 0.39], [0.48, 5.88, 8.66], [5.99, 0.98, 10.29], [1.12, 10.98, 2.93], [9.05, 5.64, 3.31], [7.3, 8.63, 4.71], [9.43, 0.22, 1.77], [7.46, 3.78, 6.24], [4.93, 7.55, 4.99], [8.14, 10.98, 4.04]], "Si": [[6.87, 10.21, 4.7], [10.02, 5.88, 4.6], [8.8, 3.36, 5.42], [9.5, 0.16, 0.15], [6.44, 5.02, 6.22], [2.33, 0.35, 2.12], [0.54, 4.27, 8.89], [2.28, 8.5, 10.11], [8.95, 10.38, 2.77], [1.67, 6.69, 7.86], [4.31, 3.01, 5.69], [9.15, 4.13, 2.67], [3.24, 4.31, 8.15], [6.42, 7.32, 4.4], [3.64, 7.78, 4.04], [7.2, 9.73, 0.5], [3.01, 3.17, 2.8], [0.55, 5.03, 2.64], [0.52, 9.55, 3.4], [9.41, 2.89, 9.97], [0.8, 7.61, 1.09], [6.03, 0.75, 6.94]]}}, "density": {"method": "The volume that VASP's r²SCAN+rVV10 gave after the learned potential's quench.", "known_error": "It was 4% from the measured density (root mean square) in 45 oxide glasses and dense films.", "g_per_cm3": 2.06}, "thermal_conductivity": {"method": "Calculated by the harmonic theory of Allen and Feldman, in r²SCAN+rVV10 without spin, by our plane-wave PAW DFT code. That relaxed the cell's atoms again at its volume, to 0.003 eV/Å, and found its force constants by perturbation theory, at 500 eV and Γ. They were interpolated to 4×4×4 wavevectors, with the long-ranged forces of the Born charges. A mode's diffusivity sums its couplings to the others by the heat flux, and we gave that sum's delta function a Gaussian's standard deviation of 1.6 meV, which is four spacings of the lower half of the modes. The modes have Bose–Einstein statistics, and the structure is frozen at every temperature. Anharmonicity, the long free paths of sound waves, any electrons' heat and a film's interfaces are left out.", "known_error": "It usually reads low, and it failed its check on films. For about 55 bulk oxide glasses at room temperature, it gave a median 0.8 of the measured value, and 0.65 to 1.1 for eight in ten. About a quarter of those were measured as diffusivities, which we multiplied by our own heat capacities. For 19 oxide and nitride films the median was 0.8 too, but that range was 0.5 to 1.6, and it predicted the changes between one laboratory's films no better than assuming none. In–Zn and In–Ga–Zn oxides read 0.45 to 0.75, and no oxide of Hf or Zr could be checked. Other temperatures are nearly unchecked, and the cold values can be much lower still, as Si₃N₄'s was at 100 K.", "at_300_k_w_per_m_k": 0.722, "along_x_y_and_z_at_300_k_w_per_m_k": [0.721, 0.638, 0.806], "by_temperature_w_per_m_k": {"100 K": 0.365, "150 K": 0.496, "200 K": 0.592, "250 K": 0.665, "300 K": 0.722, "400 K": 0.804, "500 K": 0.86, "600 K": 0.897}}, "dielectric_response": {"method": "Perturbation theory in r²SCAN+rVV10 by our DFT code, on a shifted 2×2×2 mesh, with the ions' part from the harmonic modes at Γ. One soft mode can dominate that part in a cell.", "known_error": "These weren't themselves checked against measurements. In 356 oxide cells both constants were a median 2% above those of a method in VASP, whose static constant erred by about 25% against measured oxides. That one was 1.6 to 1.8 times too high for five of nine films with much La or Zr, and only 0.4 to 0.6 of the four highest measured constants, those of Nb₂O₅, SrTa₂O₆, LaLuO₃ and a bismuth borate.", "electronic_dielectric_constant": 2.12, "static_dielectric_constant": 3.59, "mean_born_charges_e": {"B": 2.17, "O": -1.54, "Si": 3.19}}, "notes_on_the_results": {"caution": ["In this cell, as last relaxed in r²SCAN+rVV10 by our DFT code, boron has only two neighbours within 2 Å at 2 of 14 sites. The learned potential's fast quench often leaves such atoms, which a real glass needn't have. In r²SCAN+rVV10, cells with them typically have a harmonic mode at 1,800 to 2,100 cm⁻¹, which cells without them lack."]}, "run_times": ["r²SCAN+rVV10 relaxation, perturbation theory with a field and Allen–Feldman sums in our DFT code (101 atoms): 473 s on 16 vCPUs (AMD EPYC)."]}